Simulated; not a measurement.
{"conductor": "Cu (fcc)", "boundary": "Σ27 (115)[1-10] symmetric tilt boundary", "disorientation_deg": 31.6, "guest": "Mo", "series": ["The resistance that guests add to the Σ27 (115)[1-10] symmetric tilt boundary of Cu (fcc)", "The resistance that Mo adds to conductors' grain boundaries"], "method": "Landauer transmission at zero bias between two semi-infinite perfect crystals, from plane-wave PAW DFT in our DFT code, in r²SCAN, PBEsol and LAK (the meta-GGA of Lebeda, Aschebrock and Kümmel), all on one structure. The junction's potential comes from a slab of 162 atoms, with about 15 Å or more of each crystal, k-points that span 38 Å or more, a Gaussian smearing of 0.1 eV and no search for lower electronic states. Each crystal's potential comes from a bulk run of its own. The plane waves fade out smoothly around 450 eV in r²SCAN, 360 eV in PBEsol and 570 eV in LAK. The conductance per area, G, is averaged over the electrons' energies at 300 K, with the atoms at rest, and is summed over 555 inequivalent k-points in r²SCAN, which the program refined. With G₁ and G₂ the perfect crystals' ballistic conductances, the specific resistance is 1/G − (1/G₁ + 1/G₂)/2, a formula that takes the arriving electrons' directions to be randomised. 1 fΩ m² is 10⁻¹⁵ Ω m². Those sizes and methods are of the cell with 3.01 guests per nm². The clean boundary has the same cutoffs, in its own repeat.", "structure_found_by": "The clean boundary is flat, ordered and at 0 K. 4,129 trials on interatomic potentials, ranked by the learned potential PET-MAD, proposed its forms. r²SCAN relaxed the best in a periodic bicrystal, whose boundaries are about 12 Å apart, and this is the lowest that ended soundly, or the simplest that ties with it. It was then set between two perfect crystals at r²SCAN's lattice, which were held at the offset of that bicrystal's grains, and r²SCAN relaxed the 26 Å between them again, in a slab with about 7 Å or more of each. At 1.0 guests per nm², a learned potential proposed the guest's sites, r²SCAN relaxed 7 of them, and the lowest sound one was taken. Each denser cell starts from that site in a smaller repeat, with no new search, so it needn't be the lowest form at its coverage, and whether it would form wasn't calculated. Every cell was relaxed as a bicrystal with guests at one of its two boundaries, whose grains could part and slide, and then between perfect crystals as the clean one was. The guests are an ordered array, and not a random one. Their moments are all parallel, and a cell that lost them in its first relaxation goes on without spin. Each spin's own resistance is what it would have alone, so those two don't combine into the total.", "tests": "On 15 ordered grain boundaries in 11 conductors, 25 Å of each crystal in the slab changed the resistance by at most 0.5%. Relaxing a region about 10 Å thicker around each of those boundaries changed its resistance by at most 2%. As a second code, SIESTA with TBtrans repeated 200 of our smaller ordered boundaries in PBEsol, on the same structures and by the same formula. Of those, 95 had a guest, and 183 were drawn at random. It gave no result on 2 more. Our DFT code's whole resistance differed from SIESTA's by a median 1.3%, and by at most 20%. In seven null tests, in which the guest was the host's own atom in a shaken supercell, the resistance came within 1.5% of the clean boundary's, and our margin for a real change is twice that. Without the refined run, what the guests add in the main method moved by a median 0.2% of the clean boundary's resistance, and by at most 3%, in 51 cells of 19 cases. A null test at copper's coherent twin was then 3.6% off, so without that run the margin is 7% at a boundary that reflects under a tenth.", "lab_check": "We found no usable measurement of what a known amount of an impurity adds to a boundary's resistance. On elemental metals' clean boundaries this method missed its lab check, as in earlier studies, since real polycrystals resisted up to several times as much.", "doubts": ["Some of these results are doubtful; see the notes after them."], "the_dilute_site": {"about": "In r²SCAN, PBEsol and RPBE, on r²SCAN's structures, scaled to each method's lattice, at a fixed length and at 0 K. A negative energy favours the boundary over the guest's lowest site in the bulk. In 20 tests, twice the area moved such an energy by about 0.04 eV on average (3 to 6% of the mean size), and by 0.2 eV at most. The lab check above isn't of these energies.", "sort": "in place of Cu", "distance_from_the_boundary's_plane_A": 2.97, "segregation_energy_eV": {"r²SCAN": -0.46, "PBEsol": -0.45, "RPBE": -0.3}}, "by_coverage": [{"guests_per_nm2": 1.0, "guests'_spacing_along_their_rows_and_between_those_A": [7.6, 13.2], "doubts": ["What a magnetic guest adds has differed up to tenfold between our functionals, and the main one needn't be the best. Outside MoSi2, our only test of such guests is that leaving out the refined run moved six by about 1% of the clean boundary's resistance, or less.", "Some of these results are doubtful; see the notes after them."], "results": {"r²SCAN": {"specific_resistance_fOhm_m2": 0.365, "conductance_per_fOhm_m2": 0.7997, "perfect_crystal's_ballistic_conductance_per_fOhm_m2": 1.13, "percent_of_channels_reflected": 29.2, "specific_resistance_by_spin_fOhm_m2": {"up": 0.737, "down": 0.724}, "program's_estimate_of_the_k_sum's_error_in_the_conductance_percent": 0.8}, "PBEsol": {"specific_resistance_fOhm_m2": 0.423, "conductance_per_fOhm_m2": 0.7657, "perfect_crystal's_ballistic_conductance_per_fOhm_m2": 1.13, "percent_of_channels_reflected": 32.4, "specific_resistance_by_spin_fOhm_m2": {"up": 0.846, "down": 0.846}, "program's_estimate_of_the_k_sum's_error_in_the_conductance_percent": 0.6}, "LDA": {"specific_resistance_fOhm_m2": 0.419, "conductance_per_fOhm_m2": 0.7681, "perfect_crystal's_ballistic_conductance_per_fOhm_m2": 1.13, "percent_of_channels_reflected": 32.2, "specific_resistance_by_spin_fOhm_m2": {"up": 0.839, "down": 0.839}, "program's_estimate_of_the_k_sum's_error_in_the_conductance_percent": 0.6}}, "clean_boundary's_specific_resistance_fOhm_m2": {"r²SCAN": 0.121, "PBEsol": 0.122, "LDA": 0.119}, "added_resistance_fOhm_m2": {"r²SCAN": 0.244, "PBEsol": 0.301, "LDA": 0.301}, "added_as_percent_of_the_clean": {"r²SCAN": 201, "PBEsol": 248, "LDA": 253}, "in_r²SCAN": {"guest's_neighbours_within_1.25_times_its_shortest_bonds_A": {"Cu": [2.56, 2.56, 2.62, 2.62, 2.66, 2.66, 2.68, 2.68, 2.72, 2.72, 2.72, 2.72, 3.0]}, "widening_over_the_clean_boundary_A": 0.02, "grains'_slide_from_the_start_A": 0.01, "largest_change_in_a_distance_under_3.5_A_from_the_start_A": 0.03, "guest's_Bader_charge_e": 0.59}, "guest's_moment_muB": {"r²SCAN": 1.08, "PBEsol": 0.0, "LDA": 0.0}, "notes_on_the_results": {"doubts": ["The methods' moments on the guest differ by over half.", "An atom moved by 0.3 Å in the last relaxation, so this form differs from the bicrystal's."]}}, {"guests_per_nm2": 3.01, "guests'_spacing_along_their_rows_and_between_those_A": [2.5, 13.1], "doubts": ["Some of these results are doubtful; see the notes after them."], "results": {"r²SCAN": {"specific_resistance_fOhm_m2": 0.517, "conductance_per_fOhm_m2": 0.7129, "perfect_crystal's_ballistic_conductance_per_fOhm_m2": 1.13, "percent_of_channels_reflected": 36.9, "program's_estimate_of_the_k_sum's_error_in_the_conductance_percent": 0.6}, "PBEsol": {"specific_resistance_fOhm_m2": 0.522, "conductance_per_fOhm_m2": 0.7119, "perfect_crystal's_ballistic_conductance_per_fOhm_m2": 1.13, "percent_of_channels_reflected": 37.1, "program's_estimate_of_the_k_sum's_error_in_the_conductance_percent": 0.6}, "LAK": {"specific_resistance_fOhm_m2": 0.513, "conductance_per_fOhm_m2": 0.7141, "perfect_crystal's_ballistic_conductance_per_fOhm_m2": 1.13, "percent_of_channels_reflected": 36.6, "program's_estimate_of_the_k_sum's_error_in_the_conductance_percent": 0.6}}, "clean_boundary's_specific_resistance_fOhm_m2": {"r²SCAN": 0.121, "PBEsol": 0.122, "LAK": 0.124}, "added_resistance_fOhm_m2": {"r²SCAN": 0.396, "PBEsol": 0.4, "LAK": 0.389}, "added_as_percent_of_the_clean": {"r²SCAN": 326, "PBEsol": 329, "LAK": 313}, "agreement": "All 3 methods with a value have it raise the resistance, by 313% to 329%.", "in_r²SCAN": {"guest's_neighbours_within_1.25_times_its_shortest_bonds_A": {"Mo": [2.53, 2.53], "Cu": [2.65, 2.66, 2.72, 2.72, 2.74, 2.74, 2.76, 2.76, 2.79, 2.79, 2.9]}, "widening_over_the_clean_boundary_A": 0.09, "grains'_slide_from_the_start_A": 0.06, "largest_change_in_a_distance_under_3.5_A_from_the_start_A": 0.15, "guest's_Bader_charge_e": 0.45}, "notes_on_the_results": {"doubts": ["In r²SCAN and PBEsol and LAK this cell or the clean one lacks the second, refined self-consistent run, so their difference is less sure."]}}], "the_boundary": {"about": "In r²SCAN, for the clean boundary in the periodic bicrystal. A bond joins atoms within 3.05 Å. An atom is disturbed if its neighbours lie, as a root mean square, over a tenth of the shortest bond from their places in either grain. The grains are distorted even in their middles, so the bicrystal's two boundaries interact. ", "lattice_constants_A": [3.576, 3.576, 3.576], "energy_J_m2": 0.767, "excess_volume_A3_per_A2": 0.1, "repeat's_area_A2": 33.2, "the_boundary's_plane_is": "a glide plane", "disturbed_atoms_per_nm2": 72.3, "net_bonds_missing_per_nm2": 6.0, "shortest_distances_A": {"bicrystal": {"Cu–Cu": 2.41}, "bulk": {"Cu–Cu": 2.53}}}, "structure_at_3.01_guests_per_nm2": {"guest's_place_among_the_atoms_between_counted_from_0": 28, "repeat_in_the_plane_A": [[2.5284, 0.0, 0.0], [0.0, 13.1378, 0.0]], "lower_crystal": {"fills_the_heights_below_A": -0.294, "vectors_A": [[-2.5284, 0.0, 0.0], [1.2642, -6.5689, 0.0], [0.0, 2.4329, 0.6881]], "atoms_A": [["Cu", -0.002, 3.274, 6.243]]}, "atoms_between_A": [["Cu", -0.002, 7.657, 0.051], ["Cu", 1.263, 1.074, 0.04], ["Cu", -0.002, 10.091, 0.749], ["Cu", 1.263, 3.502, 0.719], ["Cu", -0.002, 12.516, 1.437], ["Cu", 1.263, 5.941, 1.41], ["Cu", -0.001, 1.791, 2.099], ["Cu", 1.263, 8.391, 2.119], ["Cu", -0.001, 4.209, 2.76], ["Cu", 1.263, 10.831, 2.826], ["Cu", -0.001, 6.667, 3.45], ["Cu", 1.263, 0.106, 3.52], ["Cu", -0.001, 9.139, 4.183], ["Cu", 1.263, 2.494, 4.167], ["Cu", -0.001, 11.581, 4.922], ["Cu", 1.263, 4.923, 4.777], ["Cu", -0.001, 0.811, 5.634], ["Cu", 1.263, 7.406, 5.469], ["Cu", -0.001, 3.207, 6.211], ["Cu", 1.263, 9.903, 6.251], ["Cu", -0.001, 5.661, 6.761], ["Cu", 1.263, 12.28, 7.106], ["Cu", -0.001, 8.165, 7.469], ["Cu", 1.263, 1.531, 7.753], ["Cu", 1.263, 3.991, 8.206], ["Cu", -0.001, 10.522, 8.405], ["Cu", 1.263, 6.452, 8.708], ["Cu", 1.263, 8.69, 9.57], ["Mo", -0.001, 12.944, 9.497], ["Cu", -0.001, 2.446, 9.767], ["Cu", -0.001, 4.95, 10.141], ["Cu", 1.263, 10.84, 10.659], ["Cu", 1.263, 6.82, 11.17], ["Cu", 1.263, 1.125, 11.535], ["Cu", -0.001, 8.839, 11.749], ["Cu", 1.264, 3.58, 11.662], ["Cu", -0.001, 12.192, 12.296], ["Cu", -0.001, 5.442, 12.768], ["Cu", 1.264, 10.176, 13.313], ["Cu", -0.001, 2.65, 13.499], ["Cu", 1.264, 7.477, 13.673], ["Cu", 1.264, 0.505, 13.918], ["Cu", 1.264, 4.643, 14.686], ["Cu", 0.0, 11.633, 14.807], ["Cu", 0.0, 9.052, 15.229], ["Cu", 0.0, 6.555, 15.795], ["Cu", 1.264, 2.338, 15.595], ["Cu", 1.264, 13.138, 16.305], ["Cu", 1.264, 10.663, 16.761], ["Cu", 0.0, 4.134, 16.787], ["Cu", 1.264, 8.227, 17.298], ["Cu", 0.0, 1.686, 17.622], ["Cu", 1.264, 5.864, 18.019], ["Cu", 0.0, 12.322, 18.252], ["Cu", 0.0, 9.891, 18.802], ["Cu", 1.264, 3.421, 18.855], ["Cu", 0.0, 7.51, 19.44], ["Cu", 1.264, 0.908, 19.6], ["Cu", 0.0, 5.114, 20.152], ["Cu", 1.264, 11.581, 20.256], ["Cu", 0.0, 2.643, 20.895], ["Cu", 1.264, 9.172, 20.884], ["Cu", 0.0, 0.168, 21.616], ["Cu", 1.264, 6.771, 21.547], ["Cu", 0.0, 10.865, 22.294], ["Cu", 1.264, 4.343, 22.234], ["Cu", 0.0, 8.442, 22.955], ["Cu", 1.264, 1.89, 22.949], ["Cu", 0.0, 6.02, 23.625], ["Cu", 1.264, 12.579, 23.655], ["Cu", 0.0, 3.587, 24.308], ["Cu", 1.264, 10.136, 24.336], ["Cu", 0.0, 1.147, 25.012], ["Cu", 1.264, 7.705, 25.017]], "upper_crystal": {"fills_the_heights_above_A": 25.353, "vectors_A": [[2.5284, 0.0, 0.0], [-1.2642, 6.5689, 0.0], [0.0, -2.4329, 0.6881]], "atoms_A": [["Cu", 0.0, 9.895, 18.815]]}}, "notes_on_the_results": {"doubts": ["The bicrystal in which it was searched was distorted even in its grains' middles, so thicker grains may have another form."]}, "run_times": ["r²SCAN relaxation between two leads, in our DFT code (114 atoms): 21 s on one H200.", "r²SCAN relaxation of a bicrystal and its third vector, in our DFT code, 2 runs (72 to 216 atoms): 98 to 846 s each on 32 vCPUs (AMD EPYC).", "r²SCAN relaxation of a bicrystal and its third vector, in our DFT code (216 atoms): 16 s on one H100.", "r²SCAN relaxation between two leads, in our DFT code, in which at least one calculation stopped for want of memory: 368 s on 32 vCPUs (AMD EPYC 9755).", "r²SCAN relaxation between two leads, in our DFT code (342 atoms): 174 s on one H100.", "r²SCAN transmission in our DFT code, 2 runs (162 to 486 atoms): 106 to 746 s each on one H100.", "PBEsol transmission in our DFT code, 2 runs (162 to 486 atoms): 123 to 712 s each on one H100.", "transmission in our DFT code, with no result as it ran out of memory: 119 s on one H100.", "LDA transmission in our DFT code, in which at least one calculation stopped for want of memory: 3 s on 32 vCPUs (AMD EPYC).", "LDA transmission in our DFT code, 2 runs (162 to 486 atoms): 109 to 676 s each on one H100.", "r²SCAN relaxation of a bicrystal and its third vector, in our DFT code (72 atoms): 69 s on 16 vCPUs (AMD EPYC 9755).", "r²SCAN relaxation between two leads, in our DFT code (114 atoms): 229 s on 32 vCPUs (AMD EPYC).", "r²SCAN transmission in our DFT code (162 atoms): 1,859 s on 32 vCPUs (Intel Xeon).", "PBEsol transmission in our DFT code (162 atoms): 1,401 s on 32 vCPUs (AMD EPYC).", "LAK transmission in our DFT code (162 atoms): 1,736 s on 32 vCPUs (AMD EPYC).", "LAK transmission in our DFT code (162 atoms): 130 s on one H100."]}